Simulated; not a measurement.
{"material": "P4/mmm MnPd(001) on Fm-3m YSb(100)", "family": "joints between two conductors", "design": {"substrate": "YSb", "film": "MnPd", "fit": 1}, "method": "One abrupt interface between two stoichiometric slabs in vacuum, at 0 K, with the film strained to the substrate. Indices are on the axes of each space group's standard setting. Each crystal was relaxed beforehand in r²SCAN+rVV10 in VASP. The learned potential PET-MAD ranked its faces and endings, and with D3 chose the arrangement, and but for magnetic metals and some other magnets set the film's thinning and inner displacements and each slab's far face, which DFT holds as they are. r²SCAN+rVV10 in our DFT code (PAW, 480 eV, dipole correction) relaxed up to 6 Å on each side of the interface, and the same atoms of each slab alone, for up to three pairs of endings. The values are those of the pair with the highest work of separation less the cost of its two cuts, which is the potential's less what the bare slabs gain in DFT.", "check_against_measurements": {"summary": "The works were compared with published values for 30 pairs. The 6 pairs of solid elements, whose values rest on estimated surface energies, were 0.27 J/m² off (root mean square), but the 24 of a metal on a carbide, nitride or boride, mostly measured as liquid drops and then raised by 28% (the median by which the solid metals' calculated surface energies exceed their liquids' measured surface tensions), were 1.3 J/m² too high on average, and their differences hardly beat predicting none (1.15 against 1.26 J/m²). The work functions of 41 faces, nearly all of elements, were 0.31 eV off, and 0.11 eV too low on average. Works between other compounds, and the distance, are unchecked. About a fifth of the library was added after this comparison: most of its magnets, ordered alloys and semimetals, every crystal of over 24 atoms, and those with Pr, Nd or a noble gas.", "properties": {"work of separation": {"bar": "missed, with an error in a change of 1.18 J/m², against a bar of 0.45 and 1.44 for predicting no change", "least_change_taken_as_resolved": "1.45 J/m²"}, "contact potential": {"bar": "missed, with an error in a change of 0.41 eV, against a bar of 0.30 and 0.82 for predicting no change", "least_change_taken_as_resolved": "0.45 eV"}}}, "warnings": ["r²SCAN often makes a magnetic metal's moments too large, as it may MnPd's.", "Nothing tests how far the two crystals would react in time, or whether this interface could be grown. Other faces, endings or oxygen contents can give very different values."], "caution": "Some of these results are doubtful; see the notes after them.", "substrate": {"formula": "YSb", "space_group": "Fm-3m", "lattice_lengths_A": [6.192, 6.192, 6.192], "face": "(100)", "cells_in_the_ending": 1, "outer_planes_before_relaxing": "YSb, YSb at 3.1 Å", "on_the_relaxed_bare_face": "each element's outermost atom lies at a depth of 0.0 Å for Sb and 0.2 Å for Y", "bare_work_function_eV": 4.11}, "film": {"formula": "MnPd", "space_group": "P4/mmm", "lattice_lengths_A": [2.842, 2.842, 3.6], "face": "(001)", "cells_in_the_ending": 1, "outer_planes_before_relaxing": "Pd₂, Mn₂ at 1.8 Å", "on_the_relaxed_bare_face": "each element's outermost atom lies at a depth of 0.0 Å for Pd and 1.7 Å for Mn", "note": "The lattice lengths are the unstrained crystal's, and the bare levels the strained film's.", "bare_work_function_eV": 4.63}, "fit": "5 cells of MnPd(001) on 4 of YSb(100), with [310] along [011], in 76.7 Å² and 112 atoms; the film is strained by −2.5% and −2.5% in the plane and +2.8% along its normal", "values": {"work_of_separation_J_per_m2": 2.15, "shortest_distance_across_A": 2.73, "contact_potential_eV": 0.52}, "standard_errors": {"contact_potential_eV": 0.07}, "definitions": {"work_of_separation_J_per_m2": "The energy to part the interface into two relaxed slabs, with the film still strained.", "shortest_distance_across_A": "The shortest distance between an atom of the substrate and one of the film.", "contact_potential_eV": "The film's work function less the substrate's, on the bare faces that join.", "standard_errors": "Rough allowances for tied endings, a field in a slab, charge in r²SCAN's bands or a semimetal's gap on the k-mesh. They aren't statistical, and leave out the method's own error."}, "search": ["the learned potential PET-MAD, with D3's dispersion, relaxed 32 placings of 2 pairs of endings, and has a work of separation of 2.10 J/m² for this one", "YSb ends, before relaxing and in one cell of its face, in YSb, YSb at 3.1 Å", "MnPd ends, before relaxing and in one cell of its face, in Pd₂, Mn₂ at 1.8 Å", "the potential has no spin, and was given V in place of Mn", "in the search, magnetic MnPd kept its bulk's structure throughout"], "other_endings": ["in the same DFT with MnPd ending in Mn₂, Pd₂ at 1.8 Å, which ranks 0.70 J/m² behind: contact potential +0.43 eV and work of separation 1.58 J/m², with a bare work function of 4.54 eV for MnPd and Mn–Sb nearest across (its joined cell's furthest atom, of Y, moved 0.27 Å)"], "bonding": "shortest distance across 2.73 Å (Pd–Sb, the film's atom first); contacts within 1.17 times their covalent radii and 0.7 Å of both atoms' shortest: Pd–Sb 10.4 per nm² at 2.73–2.77 Å, Pd–Y 13.0 per nm² at 2.74–3.15 Å", "magnetism": ["bulk MnPd is antiferromagnetic, with 4.1 µB on Mn, which came lowest from 6 collinear starts in VASP's r²SCAN before it was relaxed, by 89 meV for each magnetic atom; longer and non-collinear orders weren't tried, and the real crystal's may differ", "in our DFT code's spheres, which differ from VASP's, its magnetic atoms nearest the interface have 4.0 µB on Mn, against 4.0 µB on Mn at the bare face; inside the slab they have 4.0 µB on Mn", "MnPd's cells are counted as magnetic ones, and its slab's moments needn't cancel", "with spins started as in the bulk, the joined cell has 0.0 µB, and its parts 0.0"], "moments_of_the_structures_atoms_bohr_magnetons": [0.0, -0.0, -0.0, 0.0, -0.0, -0.0, -0.0, -0.0, -0.0, -0.0, -0.0, 0.0, 0.0, 0.0, -0.05, 0.0, 0.0, 0.0, 0.0, -0.0, -0.0, -0.0, 0.05, -0.0, -0.0, 0.0, 0.0, -0.0, 0.0, 0.0, 0.0, 0.0, 4.25, -4.25, -0.0, -0.0, 4.05, -4.05, 0.0, 0.0, 4.04, -4.03, 0.01, 0.01, 3.98, -3.97, -0.0, -0.01, 4.25, -4.25, -0.0, 0.0, 4.05, -4.05, 0.0, -0.0, 4.04, -4.04, 0.01, -0.01, 3.98, -3.97, -0.01, 0.0, 4.25, -4.25, -0.0, -0.0, 4.05, -4.05, 0.0, 0.0, 4.04, -4.04, 0.0, 0.01, 3.97, -3.98, 0.0, -0.01, 4.25, -4.25, 0.0, 0.0, 4.05, -4.05, -0.0, -0.0, 4.04, -4.04, -0.01, 0.0, 3.98, -3.98, 0.01, -0.0, 4.25, -4.25, 0.0, 0.0, 4.05, -4.05, -0.0, -0.0, 4.03, -4.04, -0.01, -0.01, 3.97, -3.98, 0.01, 0.01], "structure": {"cell_A": [[8.757, 0.0, 0.0], [0.0, 8.757, 0.0], [0.0, 0.0, 38.4]], "symbols": "Y Sb Y Sb Y Sb Y Sb Y Sb Y Sb Y Sb Y Sb Y Sb Y Sb Y Sb Y Sb Y Sb Y Sb Y Sb Y Sb Mn Mn Pd Pd Mn Mn Pd Pd Mn Mn Pd Pd Mn Mn Pd Pd Mn Mn Pd Pd Mn Mn Pd Pd Mn Mn Pd Pd Mn Mn Pd Pd Mn Mn Pd Pd Mn Mn Pd Pd Mn Mn Pd Pd Mn Mn Pd Pd Mn Mn Pd Pd Mn Mn Pd Pd Mn Mn Pd Pd Mn Mn Pd Pd Mn Mn Pd Pd Mn Mn Pd Pd Mn Mn Pd Pd Mn Mn Pd Pd", "substrate_atoms": 32, "positions_from_the_learned_potential_A": [[2.19, 2.2, 7.05], [8.75, 0.01, 6.8], [0.0, 0.01, 9.96], [2.19, 2.2, 10.04], [2.19, 2.19, 13.13], [8.76, 8.75, 13.0], [0.02, 0.01, 15.99], [2.19, 2.2, 16.23], [2.19, 6.58, 7.05], [8.75, 4.39, 6.8], [0.0, 4.38, 9.96], [2.19, 6.57, 10.04], [2.19, 6.56, 13.13], [8.75, 4.37, 13.09], [8.73, 4.35, 16.21], [2.17, 6.54, 16.23], [6.56, 2.2, 7.05], [4.38, 0.01, 6.8], [4.38, 0.01, 9.96], [6.57, 2.2, 10.04], [6.56, 2.18, 13.13], [4.37, 8.75, 13.09], [4.35, 8.73, 16.21], [6.55, 2.16, 16.23], [6.56, 6.58, 7.05], [4.38, 4.39, 6.8], [4.38, 4.38, 9.96], [6.57, 6.57, 10.04], [6.57, 6.57, 13.14], [4.38, 4.37, 13.0], [4.39, 4.38, 15.99], [6.57, 6.58, 16.23], [0.84, 6.95, 31.6], [8.72, 4.32, 31.6], [7.85, 6.07, 29.75], [1.72, 5.2, 29.75], [0.84, 6.95, 27.9], [8.72, 4.32, 27.9], [7.85, 6.07, 26.05], [1.72, 5.2, 26.05], [0.84, 6.95, 24.2], [8.72, 4.32, 24.2], [7.85, 6.07, 22.35], [1.72, 5.2, 22.35], [0.84, 6.95, 20.5], [8.72, 4.32, 20.5], [7.85, 6.07, 18.65], [1.72, 5.2, 18.65], [2.59, 3.44, 31.6], [1.72, 0.82, 31.6], [0.84, 2.57, 29.75], [3.47, 1.69, 29.75], [2.59, 3.44, 27.9], [1.72, 0.82, 27.9], [0.84, 2.57, 26.05], [3.47, 1.69, 26.05], [2.59, 3.44, 24.2], [1.72, 0.82, 24.2], [0.84, 2.57, 22.35], [3.47, 1.69, 22.35], [2.59, 3.44, 20.5], [1.72, 0.82, 20.5], [0.84, 2.57, 18.65], [3.47, 1.69, 18.65], [6.09, 5.2, 31.6], [5.22, 2.57, 31.6], [4.34, 4.32, 29.75], [6.97, 3.44, 29.75], [6.09, 5.2, 27.9], [5.22, 2.57, 27.9], [4.34, 4.32, 26.05], [6.97, 3.44, 26.05], [6.09, 5.2, 24.2], [5.22, 2.57, 24.2], [4.34, 4.32, 22.35], [6.97, 3.44, 22.35], [6.09, 5.2, 20.5], [5.22, 2.57, 20.5], [4.34, 4.32, 18.65], [6.97, 3.44, 18.65], [7.85, 1.69, 31.6], [6.97, 7.82, 31.6], [6.09, 0.82, 29.75], [8.72, 8.7, 29.75], [7.85, 1.69, 27.9], [6.97, 7.82, 27.9], [6.09, 0.82, 26.05], [8.72, 8.7, 26.05], [7.85, 1.69, 24.2], [6.97, 7.82, 24.2], [6.09, 0.82, 22.35], [8.72, 8.7, 22.35], [7.85, 1.69, 20.5], [6.97, 7.82, 20.5], [6.09, 0.82, 18.65], [8.72, 8.7, 18.65], [4.34, 8.7, 31.6], [3.47, 6.07, 31.6], [2.59, 7.82, 29.75], [5.22, 6.95, 29.75], [4.34, 8.7, 27.9], [3.47, 6.07, 27.9], [2.59, 7.82, 26.05], [5.22, 6.95, 26.05], [4.34, 8.7, 24.2], [3.47, 6.07, 24.2], [2.59, 7.82, 22.35], [5.22, 6.95, 22.35], [4.34, 8.7, 20.5], [3.47, 6.07, 20.5], [2.59, 7.82, 18.65], [5.22, 6.95, 18.65]], "relaxed_positions_A": [[2.19, 2.2, 7.05], [8.75, 0.01, 6.8], [0.0, 0.01, 9.96], [2.19, 2.2, 10.04], [2.19, 2.19, 13.13], [8.76, 8.76, 13.05], [0.01, 0.0, 16.09], [2.19, 2.2, 16.25], [2.19, 6.58, 7.05], [8.75, 4.39, 6.8], [0.0, 4.38, 9.96], [2.19, 6.57, 10.04], [2.19, 6.57, 13.13], [8.76, 4.38, 13.09], [8.74, 4.36, 16.2], [2.18, 6.55, 16.25], [6.56, 2.2, 7.05], [4.38, 0.01, 6.8], [4.38, 0.01, 9.96], [6.57, 2.2, 10.04], [6.57, 2.19, 13.13], [4.38, 8.76, 13.09], [4.36, 8.74, 16.2], [6.55, 2.17, 16.25], [6.56, 6.58, 7.05], [4.38, 4.39, 6.8], [4.38, 4.38, 9.96], [6.57, 6.57, 10.04], [6.57, 6.57, 13.13], [4.38, 4.38, 13.05], [4.39, 4.38, 16.09], [6.57, 6.58, 16.25], [0.84, 6.95, 31.57], [8.72, 4.32, 31.57], [7.85, 6.07, 29.72], [1.72, 5.2, 29.72], [0.84, 6.95, 27.87], [8.72, 4.32, 27.87], [7.85, 6.07, 26.02], [1.72, 5.2, 26.02], [0.84, 6.95, 24.17], [8.72, 4.32, 24.17], [7.85, 6.07, 22.33], [1.72, 5.19, 22.34], [0.85, 6.89, 20.46], [8.72, 4.32, 20.42], [7.86, 6.09, 18.63], [1.74, 5.18, 18.62], [2.59, 3.44, 31.57], [1.72, 0.82, 31.57], [0.84, 2.57, 29.72], [3.47, 1.69, 29.72], [2.59, 3.44, 27.87], [1.72, 0.82, 27.87], [0.84, 2.57, 26.02], [3.47, 1.69, 26.02], [2.59, 3.44, 24.17], [1.72, 0.82, 24.17], [0.84, 2.56, 22.34], [3.47, 1.7, 22.33], [2.54, 3.44, 20.45], [1.77, 0.82, 20.45], [0.83, 2.55, 18.61], [3.48, 1.71, 18.63], [6.09, 5.2, 31.57], [5.22, 2.57, 31.57], [4.34, 4.32, 29.72], [6.97, 3.44, 29.72], [6.09, 5.2, 27.87], [5.22, 2.57, 27.87], [4.34, 4.32, 26.02], [6.97, 3.44, 26.02], [6.09, 5.2, 24.17], [5.22, 2.57, 24.17], [4.34, 4.32, 22.32], [6.97, 3.45, 22.33], [6.14, 5.2, 20.45], [5.22, 2.51, 20.46], [4.34, 4.32, 18.83], [6.95, 3.46, 18.63], [7.85, 1.69, 31.57], [6.97, 7.82, 31.57], [6.09, 0.82, 29.72], [8.72, 8.7, 29.72], [7.85, 1.69, 27.87], [6.97, 7.82, 27.87], [6.09, 0.82, 26.02], [8.72, 8.7, 26.02], [7.85, 1.69, 24.17], [6.97, 7.82, 24.17], [6.1, 0.81, 22.34], [8.72, 8.7, 22.32], [7.85, 1.74, 20.45], [6.91, 7.82, 20.45], [6.12, 0.8, 18.62], [8.72, 8.69, 18.83], [4.34, 8.7, 31.57], [3.47, 6.07, 31.57], [2.59, 7.82, 29.72], [5.22, 6.95, 29.72], [4.34, 8.7, 27.87], [3.47, 6.07, 27.87], [2.59, 7.82, 26.02], [5.22, 6.95, 26.02], [4.34, 8.7, 24.17], [3.47, 6.07, 24.17], [2.59, 7.83, 22.33], [5.22, 6.94, 22.34], [4.34, 8.7, 20.42], [3.47, 6.12, 20.45], [2.57, 7.84, 18.63], [5.2, 6.93, 18.61]], "largest_force_eV_per_A": 0.059}, "notes_on_the_results": {"warnings": ["YSb has few states at its Fermi level, which its faces, strain or doping can therefore move, and it's calculated without spin–orbit coupling. On this k-mesh its slab shows a gap of 0.14 eV, within which that level is unsure, and the standard errors allow half of it."]}, "run_times": ["structure search with the learned potential PET-MAD and D3 (112 atoms): 166 s on 16 vCPUs (AMD EPYC).", "r²SCAN+rVV10 relaxation of a slab in our DFT code (112 atoms): 2,232 s on 16 vCPUs (AMD EPYC).", "r²SCAN+rVV10 single point of a slab in our DFT code, 2 runs (112 atoms): 258 to 273 s each on 60 vCPUs (AMD EPYC, Intel Xeon).", "r²SCAN+rVV10 relaxation of a slab in our DFT code, 4 runs (32 to 112 atoms): 23 to 421 s each on 16 vCPUs (AMD EPYC, Intel Xeon).", "r²SCAN+rVV10 single point of a slab in our DFT code, 3 runs (32 to 80 atoms): 12 to 104 s each on 16 vCPUs (AMD EPYC)."]}